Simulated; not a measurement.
{"formula": "Cs2NaC6N9", "space_group": "P6_3/m", "property": "surface energy and band edges", "of": {"face": "(1 0 -1 0)", "termination": "N, with Cs2C2N2 at 0.14 Å beneath it as cut"}, "method": {"name": "r²SCAN on a slab, with HSE06 for the band edges that are marked so", "program": "dft", "known_error": "In our tests on ten faces, ionisation energies were on average 0.4 eV off in HSE06 and 0.8 in r²SCAN, and up to 1.1 and 1.7 too low (MgO), and seven faces' affinities 0.3 and 0.4 eV off on average, and up to 0.9 and 1.2; the surface energy is untested."}, "notes": ["The band edges are the crystal's own, and leave out the face's states in the gap.", "The cut breaks 15.5 Cs–N (3.25 to 3.78 Å) and 3.9 Cs–C (3.64 Å) bonds per nm², for the two new faces together.", "The slab is bare and stoichiometric. A learned potential (PET-OMat) chose its cut and starting positions, from which r²SCAN relaxed it, with its middle held. A reconstruction may have been missed.", "The remaining notes are on the crystal's structure and ground state.", "The gap in r²SCAN is typically 20 to 30% too narrow, by our tests."], "caution": "Some of these results are doubtful; see the notes after them.", "structure": {"cell": {"a": 7.01, "c": 14.721}, "sites": [["Cs", "4f", "1/3", "2/3", 0.0716], ["Na", "2b", 0, 0, 0], ["C", "12i", 0.1442, 0.3403, 0.6726], ["N", "6h", 0.357, 0.2907, 0.25], ["N", "12i", 0.13, 0.8025, 0.5984]], "relaxed_in": "r²SCAN", "starting_structure": "a calculated one from the Materials Project", "slab": {"atoms": 108, "thickness_A": 18.2, "surface_cell": {"a": 7.01, "b": 14.72, "gamma": 90.0}}}, "values": {"surface_energy_J_per_m2": 0.14, "ionisation_energy_eV": 5.76, "electron_affinity_eV": 0.83, "ionisation_energy_hse06_eV": 6.3, "electron_affinity_hse06_eV": 0.57, "gap_at_face_eV": 4.73, "filled_surface_states_above_valence_top_eV": 0.2, "tensile_surface_stress_averaged_over_directions_N_per_m": 0.0, "outer_atoms_move_out_from_slab_middle_A": {"N": 0.05}}, "ground_state": {"method": "r²SCAN", "program": "dft", "energy_above_hull_meV_per_atom": 118, "magnetic_order": "none"}, "notes_on_the_results": {"notes": ["The face is weakly bound and r²SCAN lacks long-range dispersion forces, so its surface energy may be too low."]}, "run_times": {"this_property": ["The learned potential PET-OMat, first guess at the structure, which DFT may not use (36 atoms): 16 s on 4 vCPUs (AMD EPYC).", "The learned potential PET-OMat, screening and relaxations of candidate slabs, 6 runs: from 11 s (at most 128 atoms) to 21 min (at most 200 atoms, 6 faces) on 16 vCPUs (AMD EPYC), summing to 63 min.", "r²SCAN relaxation in a fixed cell, 10 runs (cell with vacuum): from 36 s (108 atoms, 6 k-points, 4 steps) to 4.5 min (288 atoms, 2 k-points, 8 steps) on 16 vCPUs (AMD EPYC), summing to 23 min.", "r²SCAN single point, 22 runs: from 11 s (72 atoms, 2 k-points, cell with vacuum) to 16 min (108 atoms, 32 k-points, cell with vacuum) on 16 vCPUs, summing to 59 min.", "r²SCAN single point, 3 runs (36 atoms): from 41 s (24 k-points) to 50 s (30 k-points) on 4 vCPUs (Intel Xeon), summing to 2.3 min.", "r²SCAN single point with band energies, 5 runs (cell with vacuum): from 48 s (108 atoms, 6 k-points, bands at 14 k-points) to 11 min (288 atoms, 4 k-points, bands at 9 k-points) on 16 vCPUs, summing to 25 min.", "r²SCAN single point with band energies (36 atoms, 18 k-points, bands at 1 k-point): 23 s on 4 vCPUs (Intel Xeon).", "HSE06 single point, 6 runs: from 22 s (36 atoms, 18 k-points) to 12 min (180 atoms, 1 k-point, cell with vacuum) on 16 vCPUs, summing to 18 min.", "Together these used 50 vCPU-hours.", "These runs were for 7 cuts of its faces together."]}}